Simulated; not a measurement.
{"formula": "K3Eu(PO4)2", "space_group": "P2_1/m", "property": "band gap", "method": {"name": "HSE06, without phonons or spin–orbit coupling", "program": "dft", "known_error": "We have no test on trivalent europium, whose empty 4f level may set the gap, and in our tests on three chalcogenides of divalent europium, whose gaps start from 4f levels, HSE06 was 1 to 1.5 eV narrower than the measured gap."}, "notes": ["The least direct gap is taken within one spin.", "HSE06's band edges were sought on its k-mesh, at points where the ground state's bands lie at or near their edges, and where its own levels pointed to a narrower gap. So a place that symmetry doesn't fix is usually taken from those bands, and is only rough.", "HSE06 with spin–orbit coupling isn't set up here for magnets.", "Spin–orbit coupling, which is left out, splits a partly filled f shell, and may change this gap markedly.", "Coordinates of k are in the reciprocal axes of the conventional cell.", "The remaining notes are on the crystal's structure and ground state.", "r²SCAN puts Eu's filled 4f levels too high, which narrows the gap of a compound of divalent Eu or closes it, and its volume can be 5% too small. It also binds trivalent Eu too weakly, by about 0.6 eV for each Eu atom beyond its usual error, in our test against measurement.", "r²SCAN can choose the wrong magnetic order, or give one to a crystal that really has none."], "caution": "The crystal's structure or ground state is in some doubt; see the notes after the results.", "values": {"band_gap_eV": 2.83, "gap_type": "indirect, but nearly direct", "valence_top_at": "near k = (0, 0.44, 0.5)", "conduction_bottom_at": "Γ", "least_direct_gap_eV": 2.84, "least_direct_gap_at": "zone-boundary point k = (0.5, 0, 0)", "band_gap_with_spin_orbit_eV": null}, "structure": {"cell": {"a": 7.391, "b": 5.668, "c": 9.479, "beta": 90.76}, "sites": [["K", "2e", 0.0071, 0.25, 0.1907], ["K", "2e", 0.3014, 0.25, 0.9177], ["K", "2e", 0.8632, 0.25, 0.5908], ["Eu", "2e", 0.5076, 0.25, 0.2896], ["P", "2e", 0.3095, 0.25, 0.5727], ["P", "2e", 0.7346, 0.25, 0.9115], ["O", "2e", 0.2154, 0.25, 0.4259], ["O", "2e", 0.5143, 0.25, 0.5455], ["O", "2e", 0.6754, 0.25, 0.0676], ["O", "2e", 0.9401, 0.25, 0.8993], ["O", "4f", 0.2553, 0.028, 0.6569], ["O", "4f", 0.3443, 0.5275, 0.162]], "relaxed_in": "r²SCAN", "starting_structure": "a measured one from the Crystallography Open Database"}, "ground_state": {"method": "r²SCAN", "program": "dft", "energy_above_hull_meV_per_atom": 0, "band_gap_eV": 0.45, "magnetic_order": "ferromagnetic", "kind_of_order_is_decided_in_this_method": false}, "notes_on_the_results": {"notes": ["Both edges belong to the majority spin.", "The remaining notes are on the crystal's structure and ground state.", "Learned potentials relaxed some other structures of this formula and put them higher, and DFT didn't calculate them, so one may still be lower.", "Its Eu has a moment of about 6 μB, which marks it as trivalent, or nearly so. The real trivalent ion has no moment in its ground state, since its orbital moment, which is left out here, cancels its spin. r²SCAN also puts its one empty majority-spin 4f level at or just above the Fermi level, which closes any real gap or makes it far too narrow.", "The magnetic order is undecided, since the lowest states are too close to rank with confidence."]}, "run_times": {"this_property": ["HSE06 single point with band energies (28 atoms, 18 k-points, bands at 8 k-points, spin-polarised): 90 s on 16 vCPUs (AMD EPYC)."]}}